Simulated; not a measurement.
{"formula": "ZnBeTe2", "space_group": "I-42d", "property": "electronic permittivity and Born charges", "method": {"name": "HSE06 perturbation theory, with the ions held, on the structure from r²SCAN+rVV10", "program": "dft", "known_error": "In our tests of HSE06 on 19 crystals without moments, the electronic permittivity was typically 2% from the measured one, and at worst 35% too low."}, "notes": ["The indices and the reflectance, at normal incidence, hold well below the gap and above the vibrations, and the polarisability is by Clausius and Mossotti's relation. A single permittivity is a mean over directions, and the single index and the reflectance follow from the mean electronic permittivity. The principal indices are listed lowest first, and the birefringence is their spread.", "Tensors have x along a and y in the plane of a and b, and a Born tensor is that of the atom at its site's listed position, with a row for each direction of the field.", "The structure's stability wasn't tested in HSE06.", "The values leave out spin–orbit coupling.", "The remaining notes are on the crystal's structure and ground state.", "The gap in r²SCAN+rVV10 is typically 20 to 30% too narrow, by our tests.", "With spin–orbit coupling a gap in r²SCAN+rVV10 is usually too narrow, so it needn't be nearer the real one than the gap without."], "structure": {"cell": {"a": 5.872, "c": 11.636}, "sites": [["Zn", "4a", 0, 0, 0], ["Be", "4b", 0, 0, 0.5], ["Te", "8d", 0.276, 0.25, 0.125]], "relaxed_in": "r²SCAN+rVV10", "starting_structure": "a calculated one from the Alexandria database"}, "values": {"electronic_permittivity": 7.11, "refractive_index": 2.67, "principal_refractive_indices": [2.652, 2.674, 2.674], "birefringence": 0.022, "reflectance_below_the_gap": 0.207, "electronic_polarisability_Å3_per_formula_unit": 16.1, "electronic_permittivity_tensor": [[7.15, 0, 0], [0, 7.15, 0], [0, 0, 7.03]], "born_charges_e": [{"site": "Zn", "mean": 1.96, "tensor": [[2.0, -0.08, 0], [0.08, 2.0, 0], [0, 0, 1.86]]}, {"site": "Be", "mean": 1.5, "tensor": [[1.46, 0.09, 0], [-0.09, 1.46, 0], [0, 0, 1.58]]}, {"site": "Te", "mean": -1.73, "tensor": [[-1.73, 0, 0], [0, -1.73, 0.1], [0, 0.09, -1.72]]}]}, "ground_state": {"method": "r²SCAN+rVV10", "program": "dft", "energy_above_hull_meV_per_atom": 6, "magnetic_order": "none"}, "run_times": {"this_property": ["HSE06 single point (8 atoms, 3×3×3 k-mesh): 12 s on 16 vCPUs (AMD EPYC).", "HSE06 DFPT permittivity and Born charges with their ground state (8 atoms, 3×3×3 k-mesh, further k-points of its own for the field's response): 1.7 min on 16 vCPUs (AMD EPYC).", "Together these used 30 vCPU-minutes."]}}